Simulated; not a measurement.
{"title": "On CoCl₂(10-14), one Co atom takes 2 Me₂amd in exchange for the surface's halide", "sort": "ligand exchange", "process": "A model of a step in thermal atomic layer etching. Materials and reagents are varied systematically, so this pair needn't be a known or workable etch.", "surface": "CoCl₂(10-14). The reacting atom is one of the top Co atoms, chosen for its low coordination. It starts with 5 Cl as neighbours, of which no Cl is terminal.", "notation": "Each energy is that of its equation's right side less the left, so it's negative where energy is released. What isn't in square brackets is a gas. Me₂amd is N,N'-dimethylacetamidinate.", "series": [{"series": "On chlorides, heavier halides and chlorinated surfaces, a metal atom takes 2 Me₂amd in exchange for the surface's halide", "what_changes": "the surface", "here": "CoCl₂(10-14)"}, {"series": "On the (10-14) face of a dichloride of the CdCl₂ type, a metal atom takes 2 Me₂amd in exchange for the surface's halide", "what_changes": "the compound", "here": "CoCl₂"}, {"series": "On CoCl₂(10-14), one Co atom takes 2 of an anionic ligand in exchange for the surface's halide", "what_changes": "the ligand", "here": "Me₂amd"}, {"series": "On CoCl₂(10-14), one Co atom takes one Me₂amd after another", "what_changes": "their number", "here": 2}, {"series": "On chlorides, heavier halides and chlorinated surfaces, a metal atom takes as many Me₂amd as its valence", "what_changes": "the surface", "here": "CoCl₂(10-14)"}], "method": {"slab": "The slab was cut from the crystal, at r²SCAN+rVV10's lattice, as a stoichiometric and nonpolar one whose ending the learned potential PET-MAD chose. Both its sides were relaxed in r²SCAN+rVV10 before its lowest atoms were held. Its ions start in high spin, all parallel. The searches for lower electronic states keep that order, and no Hubbard U is used. For this record DFT relaxed all but the 18 held atoms of the slab's 72 (Co₂₄Cl₄₈), in a periodic cell of 12.70 by 12.70 Å at 67° (1.49 nm²) that is 27.5 Å high.", "dft": "Plane-wave PAW DFT in our DFT code, with a cutoff of 570 eV (around which the plane waves fade out), the Γ point alone, Gaussian smearing of 0.02 eV and a dipole correction. Each gas is one molecule in a box, at the same cutoff. Structures were converged on r²SCAN+rVV10's own forces, to 0.03 eV/Å unless a doubt says otherwise, by our optimiser, in which a learned potential only chooses the next point. Each energy is then a single point with a search for lower electronic states, magnetic ones included. The values in HSE06-D3(BJ), rev-vdW-DF2, RPBE and ωB97M-V are such single points on r²SCAN+rVV10's structures, and not those methods' own minima or saddles. RPBE has no dispersion term, so can put a state that dispersion binds, as it does a large adsorbed molecule, far too high.", "search": "Each changed surface was searched with the potential PET-MAD-S 1.6, learned from r²SCAN without spin, with D3(BJ) added, in 288 to 576 relaxations from random starts, short hot dynamics, ligands placed anew and hops of anions. That potential was shown Mg in place of Co, and Zn for the reacting atom, and in a second search Co itself there, for low spin. The lowest forms were then annealed and ranked again by a second learned potential, for further starts. Only forms in which every ligand is whole and bonded to the reacting atom, and no other metal atom has moved by over 1.6 Å, were counted. Those counts include a deeper search, from new starts and with more moves of anions, for the surface with 2 Me₂amd on its Co atom and 2 Cl fewer and the surface without its Co atom and 2 Cl. The vacancy was also searched without the limit on moves, which gained 0.1 eV at most. Molecules' shapes and spins were searched with the learned potential OrbMol-v2. DFT relaxed the lowest one or few of each, and its own lowest is given. A lower form may exist.", "crystal": "The bulk crystal is CoCl₂ in the space group R-3m, relaxed in r²SCAN+rVV10, with a 7×7×7 mesh of k-points. It starts as a ferromagnet, and its largest moment in μB ends at 2.7 in HSE06-D3(BJ), 2.5 in RPBE, 2.5 in rev-vdW-DF2, 2.6 in r²SCAN+rVV10 and 2.7 in ωB97M-V."}, "known_errors": ["This sort missed our check against the temperatures at which chlorosilanes and TiCl₄ begin to etch fluoride powders, which tests only an order. Over 17 cases, the energy of an atom's whole removal from one flat face in r²SCAN+rVV10 put 28 of 38 like pairs (74%) in the measured order, where the mark was 75% and chance gives 50%. Those cases rest on seven slabs, and no other ligand or sort of surface was tested.", "A search with twice the effort and another seed led DFT to a form of one of the changed surfaces over 0.1 eV lower in 11 of 46 repeated cases (by up to 1.33 eV). Those repeats were made without any deeper search. On halides, slabs with 1.5 to 2.1 times the atoms changed 12 cases' energies by 0.076 eV on average (2.1% of their mean size), and by at most 0.22. VASP, on the same structures and where it found the same total moments, changed 26 cases' energies by 0.035 eV on average (1.3% of their mean size), and by at most 0.18. A finer k-mesh changed 24 cases' energies by 0.007 eV on average (0.2% of their mean size), and by at most 0.08.", "With two or more ligands on the atom, one search alone can miss a far lower form. ", "Molecules and crystals passed our check of the changes between like cases, against measured or tabulated enthalpies, which include the vibrations that these energies lack. r²SCAN+rVV10's mean errors, with their shares of the enthalpies' mean size, were 0.17 eV (5%) for 19 sublimations of halides, 0.10 eV (9%) for 13 gaseous dimers and adducts, 0.31 eV (33%) for 9 gas reactions that each exchange two to four F for Cl (half of it from InF₃ alone) and 0.33 eV (35%) for 4 reactions that form gaseous acetylacetonates. In the first two groups its values mostly lie above the enthalpies. On r²SCAN+rVV10's structures the four shares were 4, 8, 50 and 52% in HSE06-D3(BJ); 11, 10, 39 and 46% in rev-vdW-DF2; 43, 42, 41 and 53% in RPBE; 4, 5, 35 and 24% in ωB97M-V.", "Energies are electronic ones, extrapolated to no smearing, with no zero-point, thermal or entropy terms and no spin–orbit coupling. They hold for this slab and coverage, and the slab's size wasn't varied for this case.", "These are differences between minima. No barrier was calculated, nor any decomposition of the ligands, and each gas is the one written molecule, though some would condense or form larger ones."], "values": [{"quantity": "energy to take up the last ligand from its acid", "definition": "[the surface with 1 Me₂amd on its Co atom and 1 Cl fewer] + H(Me₂amd) → [the surface with 2 Me₂amd on its Co atom and 2 Cl fewer] + HCl", "eV": {"r²SCAN+rVV10": 0.41, "HSE06-D3(BJ)": 0.54, "rev-vdW-DF2": 0.35, "RPBE": 1.3}, "agreement": "The 3 methods with dispersion agree on the sign, and span 0.19 eV, or 46% of r²SCAN+rVV10's value. RPBE, without dispersion, has the same sign as r²SCAN+rVV10."}, {"quantity": "energy for the atom to leave with its ligands", "definition": "[the surface with 2 Me₂amd on its Co atom and 2 Cl fewer] → [the surface without its Co atom and 2 Cl] + Co(Me₂amd)₂", "eV": {"r²SCAN+rVV10": 2.88, "HSE06-D3(BJ)": 3.17, "rev-vdW-DF2": 1.73, "RPBE": -0.49}, "agreement": "The 3 methods with dispersion agree on the sign, and span 1.44 eV, or 50% of r²SCAN+rVV10's value. RPBE, without dispersion, has the opposite sign to r²SCAN+rVV10."}, {"quantity": "energy for the atom to leave as its plain halide", "definition": "[the starting surface] → [the surface without its Co atom and 2 Cl] + CoCl₂", "eV": {"r²SCAN+rVV10": 2.85, "HSE06-D3(BJ)": 3.03, "rev-vdW-DF2": 2.12, "RPBE": 0.88, "ωB97M-V": 3.11}, "agreement": "The 4 methods with dispersion agree on the sign, and span 0.99 eV, or 35% of r²SCAN+rVV10's value. RPBE, without dispersion, has the same sign as r²SCAN+rVV10."}, {"quantity": "energy of the whole removal from this site", "definition": "[the starting surface] + 2 H(Me₂amd) → [the surface without its Co atom and 2 Cl] + Co(Me₂amd)₂ + 2 HCl", "eV": {"r²SCAN+rVV10": 3.46, "HSE06-D3(BJ)": 3.98, "rev-vdW-DF2": 2.2, "RPBE": 1.56, "ωB97M-V": 4.07}, "agreement": "The 4 methods with dispersion agree on the sign, and span 1.87 eV, or 54% of r²SCAN+rVV10's value. RPBE, without dispersion, has the same sign as r²SCAN+rVV10."}, {"quantity": "energy of the whole removal from the bulk crystal", "definition": "[one Co atom's share of the bulk crystal] + 2 H(Me₂amd) → Co(Me₂amd)₂ + 2 HCl", "eV": {"r²SCAN+rVV10": 2.92, "HSE06-D3(BJ)": 3.3, "rev-vdW-DF2": 1.96, "RPBE": 1.45, "ωB97M-V": 3.34}, "agreement": "The 4 methods with dispersion agree on the sign, and span 1.38 eV, or 47% of r²SCAN+rVV10's value. RPBE, without dispersion, has the same sign as r²SCAN+rVV10."}], "notes": ["For the surface with 1 Me₂amd on its Co atom and 1 Cl fewer, a form whose total moment is 2 μB smaller lies only 0.24 eV higher in r²SCAN+rVV10. The other methods didn't calculate it.", "For the surface with 2 Me₂amd on its Co atom and 2 Cl fewer, a form whose total moment is 2 μB smaller lies only 0.29 eV higher in r²SCAN+rVV10. The other methods didn't calculate it.", "For Co(Me₂amd)₂, a form whose total moment is 2 μB larger lies only 0.02 eV higher in r²SCAN+rVV10. The other methods didn't calculate it.", "In RPBE and rev-vdW-DF2 a slab has next to no gap where r²SCAN+rVV10 gives it one, so those values are less sure.", "HSE06-D3(BJ)'s values are less sure, since the program warned of the starting surface, the surface with 1 Me₂amd on its Co atom and 1 Cl fewer, the surface with 2 Me₂amd on its Co atom and 2 Cl fewer and the surface without its Co atom and 2 Cl (dispersion reference change).", "D3's coefficients for Co switch near these structures, by a step of about 0.05 eV for each such atom, so HSE06-D3(BJ)'s values, and any that build on them, are less sure."], "states": {"about": "All of these are r²SCAN+rVV10's, unless a key names another method. An atom's number is its place in the cell, and a bonded neighbour is any atom within about 1.3 times the sum of the covalent radii. Atoms' moments are Hirshfeld's. A slab's gap and edges are those of the whole thin slab at its k-points, surface states and underside included, so they aren't the material's own. Where a molecule has no bound empty level, its LUMO is a state of its box. The dipole is the whole cell's, and is positive where its positive end is on top. Numbers differ from state to state. Positions are those of the reacting atom, its ligands and their bonded neighbours, or of the atoms around a vacancy, with the vacuum along +z.", "each": [{"state": "the starting surface", "formula": "Co₂₄Cl₄₈", "bonded_neighbours_Å": {"Co15": "Cl63 2.32, Cl62 2.32, Cl44 2.35, Cl60 2.49, Cl45 2.49"}, "bonds_that_tie_it_to_the_surface_Å": {"Co15": [2.32, 2.32, 2.35, 2.49, 2.49]}, "bader_charges_e": {"Co15": 1.21}, "moments_muB": {"cell": 72.0, "Co15": 2.64, "sizes on the other Co": "2.62 to 2.64"}, "gap_eV": {"r²SCAN+rVV10": 1.56, "HSE06-D3(BJ)": 3.9}, "band_edges_from_the_vacuum_eV": {"r²SCAN+rVV10": {"highest_filled": -6.66, "lowest_empty": -5.1}, "HSE06-D3(BJ)": {"highest_filled": -7.62, "lowest_empty": -3.72}}, "dipole_e_Å": 0.01, "positions_Å": "Co15 14.56 9.95 13.64; Cl44 14.70 9.74 11.30; Cl45 14.06 7.51 13.74; Cl60 17.00 9.46 13.74; Cl62 15.25 12.11 14.14; Cl63 12.31 10.15 14.15"}, {"state": "the surface with 1 Me₂amd on its Co atom and 1 Cl fewer", "formula": "Co₂₄C₄H₉N₂Cl₄₇", "other_starts_relaxed_by_dft_lie_higher_by_eV": [0.0, 0.01, 0.01, 0.24, 0.24, 0.37], "bonded_neighbours_Å": {"Co15": "N72 2.03, Cl62 2.36, Cl44 2.38, Cl60 2.44, Cl45 2.56"}, "bonds_that_tie_it_to_the_surface_Å": {"Co15": [2.36, 2.38, 2.44, 2.56]}, "ligands'_bonds_to_metal_atoms_Å": ["Me₂amd: N72–Co10 2.14, N72–Co15 2.03, N76–Co10 2.05"], "rise_from_its_starting_place_Å": 0.21, "bader_charges_e": {"Co15": 1.2, "N72": -1.21, "N76": -1.3, "sum over the ligands": -0.43}, "moments_muB": {"cell": 72.0, "Co15": 2.62, "sizes on the other Co": "2.62 to 2.64"}, "gap_eV": {"r²SCAN+rVV10": 0.95, "HSE06-D3(BJ)": 3.08}, "dipole_e_Å": 0.7}, {"state": "the surface with 2 Me₂amd on its Co atom and 2 Cl fewer", "formula": "Co₂₄C₈H₁₈N₄Cl₄₆", "other_starts_relaxed_by_dft_lie_higher_by_eV": [0.0, 0.0, 0.1, 0.29], "bonded_neighbours_Å": {"Co15": "N86 2.08, N71 2.13, N90 2.18, Cl44 2.46, Cl60 2.50, Cl45 2.59"}, "bonds_that_tie_it_to_the_surface_Å": {"Co15": [2.46, 2.5, 2.59]}, "ligands'_bonds_to_metal_atoms_Å": ["Me₂amd: N71–Co10 2.11, N71–Co15 2.13, N75–Co10 2.06", "Me₂amd: N86–Co15 2.08, N90–Co15 2.18, N90–Co17 2.05"], "rise_from_its_starting_place_Å": 0.46, "bader_charges_e": {"Co15": 1.25, "N71": -1.22, "N75": -1.29, "N86": -1.28, "N90": -1.21, "sum over the ligands": -0.96}, "moments_muB": {"cell": 72.0, "Co15": 2.62, "sizes on the other Co": "2.61 to 2.64"}, "gap_eV": {"r²SCAN+rVV10": 0.66, "HSE06-D3(BJ)": 2.71}, "band_edges_from_the_vacuum_eV": {"r²SCAN+rVV10": {"highest_filled": -4.51, "lowest_empty": -3.85}, "HSE06-D3(BJ)": {"highest_filled": -5.25, "lowest_empty": -2.54}}, "dipole_e_Å": 1.11, "positions_Å": "Co10 17.74 11.38 14.07; Co15 14.85 9.54 14.10; Co17 11.96 7.82 13.87; Cl44 14.78 9.61 11.64; Cl45 14.21 7.05 13.81; Cl60 17.27 8.97 13.85; N71 15.66 11.49 14.42; C72 14.84 12.48 13.74; C73 15.95 11.76 15.74; C74 14.98 12.46 16.63; N75 17.17 11.43 16.05; C76 17.74 11.63 17.36; H77 14.80 12.23 12.68; H78 13.81 12.52 14.11; H79 15.27 13.48 13.83; H80 15.10 13.54 16.49; H81 13.96 12.21 16.38; H82 15.17 12.25 17.68; H83 18.66 11.06 17.43; H84 17.07 11.31 18.16; H85 17.98 12.69 17.52; N86 14.34 9.21 16.09; C87 14.95 8.90 17.36; C88 13.08 9.43 15.93; C89 12.07 9.55 17.03; N90 12.73 9.58 14.60; C91 11.77 10.66 14.32; H92 16.03 8.96 17.25; H93 14.64 9.59 18.15; H94 14.71 7.88 17.68; H95 11.09 9.19 16.70; H96 11.95 10.61 17.31; H97 12.37 9.01 17.92; H98 12.12 11.60 14.74; H99 11.69 10.78 13.24; H100 10.77 10.46 14.71"}, {"state": "H(Me₂amd)", "formula": "C₄H₁₀N₂", "other_starts_relaxed_by_dft_lie_higher_by_eV": [0.05], "bonded_neighbours_Å": {"H1": "N2 1.00"}, "bader_charges_e": {"H1": 0.39, "N6": -1.24}}, {"state": "HCl", "formula": "HCl", "bonded_neighbours_Å": {"H1": "Cl2 1.28"}, "bader_charges_e": {"H1": 0.29, "Cl2": -0.29}}, {"state": "the surface without its Co atom and 2 Cl", "formula": "Co₂₃Cl₄₆", "other_starts_relaxed_by_dft_lie_higher_by_eV": [0.93], "bonded_neighbours_Å": {"Cl43": "Co7 2.34, Co23 2.34", "Cl59": "Co10 2.22, Co23 2.44", "Cl60": "Co16 2.22, Co7 2.44", "Co23": "Cl43 2.34, Cl53 2.43, Cl59 2.44, Cl56 2.50, Cl50 2.50, Cl48 2.52", "Co7": "Cl43 2.34, Cl53 2.43, Cl60 2.44, Cl45 2.50, Cl32 2.51, Cl30 2.52", "Co10": "Cl59 2.22, Cl58 2.27, Cl57 2.29, Cl56 2.29", "Co16": "Cl60 2.22, Cl61 2.27, Cl47 2.29, Cl45 2.29"}, "moments_muB": {"cell": 69.0, "sizes on the other Co": "2.60 to 2.64"}, "gap_eV": {"r²SCAN+rVV10": 1.39, "HSE06-D3(BJ)": 3.7}, "dipole_e_Å": 0.09, "positions_Å": "Co7 14.15 7.48 11.44; Co10 18.08 11.65 13.58; Co16 11.62 7.37 13.58; Co23 16.99 9.37 11.44; Cl43 14.69 9.75 11.33; Cl59 17.01 9.72 13.85; Cl60 13.81 7.60 13.85"}, {"state": "Co(Me₂amd)₂", "formula": "CoC₈H₁₈N₄", "other_starts_relaxed_by_dft_lie_higher_by_eV": [0.0, 0.02], "bonded_neighbours_Å": {"Co1": "N2 1.89, N21 1.89, N17 1.92, N6 1.92, C19 2.34, C4 2.34"}, "bader_charges_e": {"Co1": 1.03, "N2": -1.27, "N6": -1.28, "N17": -1.28, "N21": -1.27}, "moments_muB": {"molecule": 1.0, "Co1": 0.96}, "homo_lumo_gap_eV": {"r²SCAN+rVV10": 1.96, "HSE06-D3(BJ)": 4.17}, "positions_Å": "Co1 9.55 10.05 9.95; N2 8.54 11.61 10.31; C3 7.75 12.25 11.32; C4 8.41 11.86 9.01; C5 7.48 12.88 8.44; N6 9.20 11.03 8.35; C7 9.21 10.84 6.92; H8 8.05 11.88 12.30; H9 6.67 12.06 11.21; H10 7.90 13.34 11.33; H11 7.57 13.82 8.99; H12 7.67 13.07 7.39; H13 6.44 12.54 8.54; H14 8.97 11.76 6.38; H15 8.50 10.07 6.61; H16 10.20 10.53 6.60; N17 9.89 9.06 11.56; C18 9.88 9.25 12.98; C19 10.69 8.24 10.90; C20 11.62 7.22 11.47; N21 10.56 8.49 9.60; C22 11.36 7.85 8.59; H23 10.12 8.33 13.53; H24 10.59 10.02 13.30; H25 8.88 9.57 13.30; H26 12.65 7.56 11.37; H27 11.54 6.28 10.92; H28 11.42 7.03 12.53; H29 11.07 8.23 7.61; H30 12.43 8.03 8.71; H31 11.21 6.76 8.58"}, {"state": "CoCl₂", "formula": "CoCl₂", "bonded_neighbours_Å": {"Co1": "Cl2 2.06, Cl3 2.06"}, "bader_charges_e": {"Co1": 1.06, "Cl3": -0.53}, "moments_muB": {"molecule": 3.0, "Co1": 2.58, "Cl2": 0.21, "Cl3": 0.21}}]}, "run_times": ["r²SCAN+rVV10 relaxation in our DFT code, with the learned potential PET-MAD choosing the steps, 17 runs (69 to 100 atoms): 333 to 2,658 s each on 16 vCPUs (AMD EPYC, Intel Xeon).", "r²SCAN+rVV10 single point in our DFT code, with a search for lower electronic states, 17 runs (69 to 100 atoms): 234 to 887 s each on 16 vCPUs (AMD EPYC, Intel Xeon).", "search for low forms with the learned potential PET-MAD and D3(BJ), 9 runs (69 to 100 atoms): 690 to 1,696 s each on 16 vCPUs (AMD EPYC, Intel Xeon).", "search for low forms with the learned potential PET-MAD and D3(BJ) (72 atoms): 906 s on 32 vCPUs (Intel Xeon).", "rev-vdW-DF2 single point in our DFT code, with a search for lower electronic states, 5 runs (69 to 100 atoms): 100 to 492 s each on 16 vCPUs (AMD EPYC, Intel Xeon 6975P-C).", "RPBE single point in our DFT code, with a search for lower electronic states, 5 runs (69 to 100 atoms): 73 to 415 s each on 16 vCPUs (AMD EPYC, Intel Xeon).", "HSE06-D3(BJ) single point in our DFT code, with a search for lower electronic states, 2 runs (69 to 72 atoms): 38 to 58 s each on one H100.", "ωB97M-V single point in our DFT code, with a search for lower electronic states, 3 runs (69 to 72 atoms): 124 to 126 s each on one H200.", "anneals by molecular dynamics, and relaxations with a learned potential, and not DFT, 4 runs (69 to 100 atoms): 107 to 117 s each on one shared H100.", "HSE06-D3(BJ) single point in our DFT code, with a search for lower electronic states, 2 runs (69 to 86 atoms): 50 to 52 s each on one H200.", "HSE06-D3(BJ) single point in our DFT code, with a search for lower electronic states (100 atoms): 2,697 s on 16 vCPUs (Intel Xeon).", "search for a molecule's low forms with the learned potential OrbMol-v2, 4 runs (2 to 31 atoms): 9 to 367 s each on 8 vCPUs (AMD EPYC).", "r²SCAN+rVV10 relaxation of a molecule in our DFT code, with the learned potential OrbMol-v2 choosing the steps, 7 runs (2 to 31 atoms): 13 to 902 s each on 16 vCPUs (AMD EPYC).", "r²SCAN+rVV10 single point of a molecule in our DFT code, with a search for lower electronic states, 4 runs (2 to 16 atoms): 37 to 79 s each on 8 vCPUs (AMD EPYC).", "rev-vdW-DF2 single point of a molecule in our DFT code, with a search for lower electronic states, 3 runs (2 to 16 atoms): 21 to 47 s each on 8 vCPUs (AMD EPYC).", "RPBE single point of a molecule in our DFT code, with a search for lower electronic states, 3 runs (2 to 16 atoms): 9 to 29 s each on 8 vCPUs (AMD EPYC).", "HSE06-D3(BJ) single point of a molecule in our DFT code, with a search for lower electronic states (16 atoms): 27 s on 16 vCPUs (AMD EPYC).", "ωB97M-V single point of a molecule in our DFT code, with a search for lower electronic states (16 atoms): 129 s on 16 vCPUs (AMD EPYC).", "HSE06-D3(BJ) single point of a molecule in our DFT code, with a search for lower electronic states (2 atoms): 17 s on 8 vCPUs (AMD EPYC).", "ωB97M-V single point of a molecule in our DFT code, with a search for lower electronic states (2 atoms): 60 s on 8 vCPUs (AMD EPYC).", "r²SCAN+rVV10 single point of a molecule in our DFT code, with a search for lower electronic states, 3 runs (31 atoms): 151 to 197 s each on 16 vCPUs (AMD EPYC).", "rev-vdW-DF2 single point of a molecule in our DFT code, with a search for lower electronic states (31 atoms): 47 s on 16 vCPUs (AMD EPYC).", "RPBE single point of a molecule in our DFT code, with a search for lower electronic states (31 atoms): 33 s on 16 vCPUs (AMD EPYC).", "HSE06-D3(BJ) single point of a molecule in our DFT code, with a search for lower electronic states, 2 runs (3 to 31 atoms): 17 to 26 s each on one H200.", "ωB97M-V single point of a molecule in our DFT code, with a search for lower electronic states (31 atoms): 57 s on one H100.", "ωB97M-V single point of a molecule in our DFT code, with a search for lower electronic states (3 atoms): 27 s on one H200.", "r²SCAN+rVV10 single point of the bulk crystal in our DFT code, with a search for lower electronic states (3 atoms): 8 s on 16 vCPUs (AMD EPYC).", "rev-vdW-DF2 single point of the bulk crystal in our DFT code, with a search for lower electronic states (3 atoms): 6 s on 16 vCPUs (AMD EPYC).", "RPBE single point of the bulk crystal in our DFT code, with a search for lower electronic states (3 atoms): 6 s on 16 vCPUs (AMD EPYC).", "HSE06-D3(BJ) single point of the bulk crystal in our DFT code, with a search for lower electronic states (3 atoms): 100 s on 16 vCPUs (AMD EPYC).", "ωB97M-V single point of the bulk crystal in our DFT code, with a search for lower electronic states (3 atoms): 30 s on one H200."]}